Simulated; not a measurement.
{"molecule": "CoCp(NMe3)", "what": "The cross section and rate for the ionisation of (cyclopentadienyl)(trimethylamine)cobalt by electrons, with its polarisability, in the gas", "formula": "C8H14CoN", "ligands": {"Cp": "cyclopentadienyl", "NMe3": "trimethylamine"}, "about": "Each species is calculated as one molecule in vacuum, in its lowest form found. Molecules are chosen to fill series, and some have never been made.", "series": ["The ions of MCp(NMe3), in the gas", "The ions of CoCpL (L neutral), in the gas"], "method": {"structure": "The lowest form found of the neutral, a triplet, from starts that the learned potential OrbMol-v2 proposed. It was relaxed in ωB97X-D3(BJ), in PySCF.", "cross_section": "The binary-encounter-Bethe (BEB) model of Kim and Rudd (Phys. Rev. A 50, 3954), a formula with no fitted constant, on the binding and kinetic energies of Hartree–Fock orbitals from PySCF 2.15.1. Those are in def2-TZVP. The level with the largest share (31%) of the orbital that ωB97X-D3(BJ)'s ion lacks is moved to ωB97M-V's vertical ionisation energy, as is any that lies above that, and the others keep Hartree–Fock's energies, which are often too deep. The rates depend strongly on those levels, so they're rougher than the peak. It's the total over all the ions that a collision gives, but leaves out excitation followed by autoionisation. Orbitals of like energies are listed together. Atoms beyond Ne have that basis uncontracted, and SBKJC core potentials, after Huo and Kim (Chem. Phys. Lett. 319, 576). Ionisation from those cores is left out.", "on_G₀W₀'s_levels": "The same sum, on ωB97X-D3(BJ)'s orbitals in that basis, with their binding energies from PySCF's G₀W₀ (density-fitted, by analytic continuation), and with no level moved. Each estimates a band of the photoelectron spectrum, without spin–orbit coupling, though beyond about 20 eV a real band often breaks up into satellites. Levels that DFT puts deeper than 40 eV only keep DFT's energies, and are marked so. A level's make-up is Löwdin's, in the free atoms' orbitals. Each spin has levels of its own, which only roughly stand for the ion's multiplets.", "dipole_and_polarisability": "ωB97M-V without its VV10 term, in PySCF, with all electrons in x2c-TZVPPall and diffuse functions. The polarisability is the electronic part alone, from the dipole in small static fields."}, "checks_against_measurements": ["On 1 measured peak cross section of a transition metal's compound, BEB on Hartree–Fock's levels is off by 0.30 Å² (2.0%), but that is too few to judge. BEB on G₀W₀'s levels is off by 9.7%.", "The rates, and the cross sections away from the peak, aren't checked.", "On 23 measured first photoelectron bands of transition metals' compounds (mostly closed shells), G₀W₀ is off by a mean of 0.25 eV (2.6%) and at most 0.7 eV, which passes the limit of 5% that was set beforehand. Their deeper levels aren't checked.", "On 16 measured polarisabilities (of hydrides, halides, three metallocenes and OsO4), ωB97M-V is off by a mean of 0.31 Å³ (3.6%), which passes the limit of 6% that was set beforehand, as do its trends. It had no case like this one, so this counts as unchecked."], "vertical_ionisation_energy_eV": {"ωB97M-V": 5.57, "PBE0-D3(BJ)": 5.48, "r²SCAN-D4": 5.68, "B2GP-PLYP-D3(BJ)": 5.94}, "Hartree–Fock_orbitals_[binding_eV,kinetic_eV,electrons]": [[6.8, 47.9, 1], [7.1, 48.6, 1], [7.3, 72.9, 1], [7.6, 68.8, 1], [8.7, 155.9, 1], [9.0, 140.7, 1, "moved to the ionisation energy"], [9.2, 165.4, 1], [10.3, 125.8, 1], [11.2, 193.8, 2], [11.9, 49.9, 1], [11.9, 148.8, 1], [12.7, 148.9, 1], [12.9, 96.8, 1], [13.2, 36.9, 2], [13.3, 42.4, 2], [13.5, 27.4, 1], [13.6, 34.4, 1], [14.0, 34.5, 2], [14.4, 40.7, 1], [14.5, 35.4, 2], [14.5, 46.6, 1], [14.5, 67.9, 2], [14.8, 29.7, 2], [15.7, 28.8, 3], [15.8, 31.2, 1], [18.0, 30.7, 5], [18.2, 27.4, 1], [18.7, 28.3, 2], [19.1, 35.7, 4], [22.9, 38.7, 2], [25.0, 41.4, 4], [26.6, 36.8, 4], [30.7, 38.2, 2], [34.4, 46.4, 2], [73.1, 113.0, 3], [79.9, 114.7, 3], [116.6, 59.7, 1], [122.3, 60.3, 1], [305.4, 435.9, 16], [424.6, 601.9, 2]], "BEB_cross_section_Å²": {"8 eV": 0.508, "10 eV": 1.47, "12 eV": 2.43, "15 eV": 4.31, "20 eV": 8.88, "30 eV": 16.4, "50 eV": 23.2, "70 eV": 25.0, "100 eV": 24.9, "200 eV": 20.6, "500 eV": 12.6, "1000 eV": 7.8}, "its_peak": {"eV": 82, "Å²": 25.2}, "BEB_rate_coefficient_for_Maxwellian_electrons_m³_per_s": {"kT = 2 eV": {"value": 1.7e-15, "with_the_methods'_highest_and_lowest_ionisation_energies": [1.6e-15, 1.7e-15]}, "kT = 3 eV": {"value": 8.1e-15, "with_the_methods'_highest_and_lowest_ionisation_energies": [7.9e-15, 8.2e-15]}, "kT = 5 eV": {"value": 3.8e-14, "with_the_methods'_highest_and_lowest_ionisation_energies": [3.8e-14, 3.9e-14]}, "kT = 10 eV": {"value": 1.7e-13, "with_the_methods'_highest_and_lowest_ionisation_energies": [1.7e-13, 1.7e-13]}}, "on_G₀W₀'s_levels": {"G₀W₀_levels_[binding_eV,kinetic_eV,electrons,make-up]": [[5.6, 172.5, 2, "85% Co 3d"], [6.3, 88.1, 1, "65% C 2p, 26% Co 3d"], [6.3, 176.8, 1, "84% Co 3d"], [6.5, 88.2, 1, "71% C 2p, 26% Co 3d"], [7.1, 192.9, 2, "92% Co 3d"], [7.4, 175.8, 1, "79% Co 3d"], [7.9, 51.6, 2, "82% C 2p"], [8.8, 132.5, 1, "56% Co 3d, 31% C 2p"], [9.1, 147.0, 1, "65% Co 3d, 31% C 2p"], [10.8, 49.1, 1, "52% N 2p, 21% H 1s"], [11.0, 68.3, 1, "40% N 2p"], [12.0, 37.4, 4, "78% C 2p"], [12.4, 29.9, 2, "83% C 2p"], [12.7, 34.9, 2, "70% C 2p, 26% H 1s"], [12.8, 43.1, 2, "66% C 2p, 23% H 1s"], [13.7, 35.4, 4, "52% C 2p, 30% H 1s"], [14.0, 30.7, 2, "57% C 2p, 40% H 1s"], [14.9, 29.1, 4, "59% C 2p, 34% H 1s"], [16.7, 30.8, 6, "51% C 2p, 25% H 1s"], [16.9, 36.2, 4, "48% C 2p, 24% C 2s"], [17.2, 28.1, 2, "48% C 2p, 24% N 2p"], [20.7, 39.6, 2, "36% H 1s, 24% C 2s"], [21.4, 42.1, 4, "55% C 2s, 29% C 2p"], [23.7, 38.0, 4, "47% C 2s, 30% H 1s"], [25.8, 38.8, 2, "63% C 2s, 25% C 2p"], [29.6, 47.3, 2, "44% N 2s, 25% C 2s"], [64.6, 113.3, 3, "100% Co 3p", "DFT's"], [67.4, 114.4, 3, "100% Co 3p", "DFT's"], [102.7, 59.7, 1, "98% Co 3s", "DFT's"], [105.3, 60.1, 1, "98% Co 3s", "DFT's"], [279.5, 435.5, 16, "99% C 1s", "DFT's"], [393.8, 601.5, 2, "100% N 1s", "DFT's"]], "BEB_cross_section_Å²": {"8 eV": 0.779, "10 eV": 2.06, "12 eV": 3.32, "15 eV": 6.21, "20 eV": 12.0, "30 eV": 20.7, "50 eV": 28.1, "70 eV": 29.9, "100 eV": 29.4, "200 eV": 24.2, "500 eV": 14.8, "1000 eV": 9.12}, "its_peak": {"eV": 78, "Å²": 30.0}, "BEB_rate_coefficient_for_Maxwellian_electrons_m³_per_s": {"kT = 2 eV": 2.4e-15, "kT = 3 eV": 1.1e-14, "kT = 5 eV": 5.2e-14, "kT = 10 eV": 2.2e-13}, "agreement": "Its first level, at 5.54 eV, is within 1% of ωB97M-V's vertical ionisation energy. Its peak is 19% above that on Hartree–Fock's levels, and its rate at kT = 3 eV is 41% above theirs."}, "in_ωB97M-V": {"dipole_moment_D": 5.71, "mean_polarisability_Å³": 18.9}, "atoms_in_ωB97X-D3(BJ)_Å": "Co 0.000 0.000 0.000; C -0.478 -0.522 2.015; C -1.028 0.759 1.693; C -1.969 0.569 0.631; C -2.001 -0.817 0.307; C -1.079 -1.494 1.162; H 0.250 -0.725 2.802; H -0.817 1.697 2.206; H -2.582 1.347 0.173; H -2.637 -1.282 -0.448; H -0.889 -2.568 1.183; C 0.965 0.566 -2.670; N 1.080 -0.506 -1.668; C 0.530 -1.758 -2.207; C 2.491 -0.697 -1.294; H -0.093 0.713 -2.926; H 1.531 0.317 -3.589; H 1.359 1.505 -2.255; H 1.084 -2.079 -3.111; H 0.592 -2.540 -1.439; H -0.529 -1.609 -2.457; H 2.892 0.235 -0.872; H 2.562 -1.486 -0.532; H 3.102 -0.984 -2.172", "run_times": ["ωB97X-D3(BJ) relaxations of a neutral species, with its vibrations, and its single points in four functionals and with spin–orbit coupling, and its ions at that structure, its Hartree–Fock orbitals and its dipole in small fields, in PySCF (24 atoms): 2,770 s on 16 vCPUs (Intel Xeon).", "ωB97X-D3(BJ) single points of a neutral and its cation, with the neutral's Hartree–Fock orbitals and G0W0 levels, in PySCF (24 atoms): 736 s on 16 vCPUs (AMD EPYC)."]}